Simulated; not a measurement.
{"material": "amorphous Al₀.₅Si₀.₅O₁.₀₇N₀.₄₆ on 4H-SiC", "family": "amorphous insulators on GaN and silicon carbide", "design": {"channel": "4H-SiC", "host": "Al", "guest": "Si", "share": 0.5, "nitrogen": 0.3}, "what": "one cell of amorphous Al₀.₅Si₀.₅O₁.₀₇N₀.₄₆", "formula": "Al25N23O53Si25", "method": "Quenched from the melt with the learned potential PET-MAD, which also gave the vibrations, and relaxed with its cell in r²SCAN (our DFT code). The gap with vibrations is from one snapshot, so its difference from the gap at rest is noisy. A gap is at Γ. It passes over one filled level for every 20 anions, and up to as many empty ones that are spread over fewer than ten atoms. The optical permittivity is from r²SCAN in VASP.", "check_against_measurements": {"summary": "Barriers for holes were compared with 18 photoemission values from three groups, mostly of simple oxides on GaN. A change of insulator within one group's values was 0.63 eV off, against 1.03 eV for predicting no change, but among the metal oxides alone it was hardly better than predicting no change. Barriers for electrons failed the same check (1.6 eV off, no better than no change), and oxynitrides, the interface's own dipole and the other properties are unchecked.", "properties": {"barrier for holes": {"bar": "missed, with an error in a change of 0.63 eV, where 0.5 was allowed and predicting no change gives 1.03", "least_change_taken_as_resolved": "0.65 eV"}}, "failed": {"barrier for electrons": "an error in a change of 1.63 eV, against a bar of 0.50 and 1.60 for predicting no change"}}, "known_limit": "Against 12 measured cases on GaN and SiC, ten of this method's conduction edges were within about 0.8 eV, as often high as low. MgO's was about 3 eV too low, and that of an oxide of Al and Ti 1.5 eV too high. So a change in the barrier for electrons between insulators was no better than predicting none.", "caveats": ["By our own rule, a cell is partly crystallised if its cations' strongest Bragg peak is over half a perfect crystal's. Glassy ones have 0.15 to 0.4 of it, and some lie between.", "The hybrid's gaps of these glasses can miss those of real films by about 2 eV either way. Silica's is 9.9 eV against a measured 8.9 (Afanas'ev and Stesmans, 2000), and MgO's barriers on GaN are 2.3 eV for holes and 0.1 for electrons, against a measured 1.2 and 2.8 (Supardan and colleagues, 2019)."], "quench_ps": 14.1, "partly_crystallised": false, "density_g_cm3": 2.56, "optical_permittivity_zz": 2.775, "gap_ev": {"r2scan": 3.875, "hse06": 4.884, "dielectric_dependent_pbe0": 6.661, "dielectric_dependent_pbe0_with_vibrations": 6.354}, "cations": {"Al": {"anions_around": 4.16, "median_bond_angstrom": 1.815}, "Si": {"anions_around": 4.0, "median_bond_angstrom": 1.675}}, "largest_force_left_ev_angstrom": 0.019, "structure_from_learned_potential": {"lattice_angstrom": [[11.836, 0.0, 0.0], [0.0, 11.836, 0.0], [0.0, 0.0, 11.836]], "sites_fractional": [["O", 0.4418, 0.121, 0.602], ["Si", 0.3784, 0.6608, 0.0398], ["O", 0.0025, 0.2886, 0.2125], ["Al", 0.2347, 0.9899, 0.8406], ["O", 0.2085, 0.9431, 0.0859], ["O", 0.9823, 0.4181, 0.5293], ["O", 0.4666, 0.2079, 0.8124], ["O", 0.7066, 0.1527, 0.393], ["Al", 0.7991, 0.7679, 0.9691], ["Al", 0.3514, 0.9216, 0.0511], ["O", 0.2115, 0.5877, 0.2852], ["O", 0.6464, 0.6974, 0.0193], ["N", 0.8638, 0.5072, 0.743], ["N", 0.6587, 0.3899, 0.7222], ["Si", 0.6787, 0.9877, 0.8681], ["O", 0.0307, 0.6809, 0.8027], ["Si", 0.5641, 0.5979, 0.9686], ["N", 0.9427, 0.0778, 0.636], ["Al", 0.2619, 0.4824, 0.3727], ["Al", 0.8229, 0.766, 0.465], ["Al", 0.6702, 0.7646, 0.1542], ["Si", 0.3627, 0.0385, 0.3387], ["Si", 0.5738, 0.6816, 0.4013], ["Si", 0.9455, 0.5784, 0.8364], ["Al", 0.8628, 0.4894, 0.4541], ["Al", 0.3089, 0.0582, 0.5906], ["O", 0.8471, 0.8763, 0.5616], ["Al", 0.126, 0.0516, 0.4249], ["Si", 0.4403, 0.6569, 0.7517], ["Al", 0.5601, 0.0879, 0.4989], ["O", 0.8331, 0.0437, 0.2325], ["N", 0.4328, 0.2915, 0.1836], ["O", 0.4615, 0.7259, 0.4721], ["N", 0.0242, 0.6477, 0.1574], ["Al", 0.8958, 0.5925, 0.0849], ["O", 0.343, 0.2935, 0.9695], ["O", 0.1849, 0.2249, 0.1164], ["O", 0.9998, 0.8742, 0.1565], ["O", 0.6585, 0.5219, 0.9024], ["Al", 0.5398, 0.1334, 0.7133], ["Si", 0.9231, 0.3827, 0.9697], ["O", 0.6583, 0.7567, 0.4916], ["N", 0.3988, 0.7866, 0.1077], ["O", 0.6409, 0.0543, 0.9809], ["Al", 0.8035, 0.1257, 0.6822], ["Al", 0.7119, 0.3055, 0.6111], ["Si", 0.1547, 0.5862, 0.1605], ["Si", 0.9402, 0.7569, 0.2096], ["O", 0.9057, 0.4656, 0.315], ["Si", 0.7178, 0.2956, 0.3808], ["N", 0.8976, 0.8164, 0.3335], ["O", 0.7717, 0.0612, 0.8065], ["N", 0.443, 0.6596, 0.9001], ["O", 0.0082, 0.4794, 0.9092], ["N", 0.7498, 0.3807, 0.484], ["O", 0.4048, 0.467, 0.3319], ["O", 0.5786, 0.3222, 0.3517], ["O", 0.1476, 0.4478, 0.1286], ["O", 0.2447, 0.6278, 0.0612], ["Si", 0.5173, 0.2154, 0.2699], ["O", 0.5597, 0.9965, 0.7852], ["Si", 0.3224, 0.4525, 0.6298], ["Al", 0.0971, 0.1755, 0.9863], ["Si", 0.8903, 0.3723, 0.2182], ["O", 0.0571, 0.2851, 0.6947], ["N", 0.6586, 0.1566, 0.6139], ["O", 0.3332, 0.5756, 0.6977], ["O", 0.406, 0.9134, 0.2949], ["Al", 0.9409, 0.9551, 0.2746], ["O", 0.8444, 0.2717, 0.6721], ["O", 0.1723, 0.3581, 0.3274], ["O", 0.0674, 0.0414, 0.2903], ["N", 0.5934, 0.9057, 0.1492], ["O", 0.9438, 0.8423, 0.9359], ["O", 0.2895, 0.3437, 0.7431], ["Si", 0.7439, 0.45, 0.8178], ["O", 0.4634, 0.4291, 0.8229], ["N", 0.4586, 0.4173, 0.5873], ["N", 0.4742, 0.5511, 0.0804], ["Si", 0.0474, 0.1669, 0.6135], ["Al", 0.1875, 0.2335, 0.761], ["O", 0.8085, 0.359, 0.898], ["O", 0.0728, 0.2023, 0.4799], ["Al", 0.4448, 0.4433, 0.1843], ["O", 0.1331, 0.8834, 0.8851], ["O", 0.863, 0.6331, 0.9354], ["N", 0.8208, 0.7303, 0.1276], ["N", 0.2722, 0.0309, 0.4473], ["Si", 0.745, 0.1407, 0.2529], ["Al", 0.1073, 0.3551, 0.4715], ["Al", 0.0614, 0.9149, 0.0254], ["O", 0.4322, 0.0599, 0.0722], ["Si", 0.5369, 0.4538, 0.7053], ["Al", 0.3515, 0.2026, 0.091], ["Al", 0.5118, 0.4379, 0.4392], ["Al", 0.9367, 0.3862, 0.6696], ["N", 0.8816, 0.4403, 0.0934], ["N", 0.2305, 0.4384, 0.5216], ["N", 0.4735, 0.1238, 0.3691], ["Si", 0.3956, 0.3151, 0.8482], ["Al", 0.4356, 0.9092, 0.7749], ["O", 0.0128, 0.8754, 0.7064], ["N", 0.1887, 0.133, 0.8739], ["Si", 0.4846, 0.8326, 0.2157], ["N", 0.7872, 0.2811, 0.2567], ["N", 0.4698, 0.7869, 0.6907], ["O", 0.545, 0.9414, 0.5304], ["O", 0.0454, 0.061, 0.0607], ["O", 0.3102, 0.9707, 0.7111], ["Al", 0.1574, 0.0581, 0.172], ["Si", 0.9602, 0.9396, 0.5964], ["O", 0.8525, 0.6271, 0.4875], ["O", 0.3579, 0.9241, 0.9032], ["O", 0.1829, 0.1343, 0.6443], ["Si", 0.1289, 0.3323, 0.1959], ["O", 0.7183, 0.8612, 0.8902], ["O", 0.5527, 0.5895, 0.7084], ["Si", 0.0252, 0.8164, 0.8252], ["Si", 0.5747, 0.0366, 0.0985], ["Si", 0.5313, 0.8103, 0.5586], ["O", 0.5993, 0.5503, 0.4135], ["N", 0.5708, 0.7282, 0.2688], ["O", 0.2906, 0.0949, 0.2316], ["O", 0.0536, 0.9506, 0.4988], ["O", 0.9971, 0.2725, 0.9649], ["N", 0.6171, 0.1433, 0.1872]]}, "structure_after_r2scan": {"lattice_angstrom": [[11.798, -0.059, 0.245], [-0.059, 11.745, 0.066], [0.245, 0.066, 11.926]], "sites_fractional": [["O", 0.4428, 0.1219, 0.5981], ["Si", 0.3784, 0.6639, 0.0389], ["O", 0.0045, 0.2909, 0.2159], ["Al", 0.2375, 0.9945, 0.8439], ["O", 0.2082, 0.9471, 0.086], ["O", 0.984, 0.4175, 0.5248], ["O", 0.4622, 0.2056, 0.8068], ["O", 0.6974, 0.1483, 0.3916], ["Al", 0.7974, 0.767, 0.97], ["Al", 0.3518, 0.9239, 0.0515], ["O", 0.2129, 0.5898, 0.282], ["O", 0.6485, 0.6979, 0.02], ["N", 0.8689, 0.5085, 0.7436], ["N", 0.6611, 0.3926, 0.7213], ["Si", 0.6788, 0.9866, 0.8649], ["O", 0.0363, 0.6828, 0.8063], ["Si", 0.5647, 0.6013, 0.967], ["N", 0.9415, 0.0754, 0.6307], ["Al", 0.2638, 0.4884, 0.3732], ["Al", 0.821, 0.763, 0.469], ["Al", 0.6692, 0.7636, 0.1555], ["Si", 0.3605, 0.0376, 0.3399], ["Si", 0.5718, 0.6819, 0.4002], ["Si", 0.9482, 0.5783, 0.8367], ["Al", 0.8642, 0.4873, 0.452], ["Al", 0.3097, 0.0564, 0.5907], ["O", 0.8446, 0.869, 0.5692], ["Al", 0.1255, 0.0431, 0.4267], ["Si", 0.4417, 0.657, 0.7514], ["Al", 0.5625, 0.0901, 0.4922], ["O", 0.8312, 0.0405, 0.234], ["N", 0.4352, 0.2938, 0.1836], ["O", 0.4595, 0.7249, 0.4748], ["N", 0.0222, 0.6459, 0.1582], ["Al", 0.8964, 0.592, 0.0844], ["O", 0.3459, 0.2929, 0.9717], ["O", 0.1864, 0.2254, 0.1198], ["O", 0.9985, 0.8732, 0.1584], ["O", 0.6579, 0.5254, 0.8981], ["Al", 0.5382, 0.1312, 0.7085], ["Si", 0.9193, 0.3809, 0.9686], ["O", 0.6565, 0.7573, 0.4875], ["N", 0.3992, 0.7887, 0.1074], ["O", 0.6409, 0.0542, 0.9771], ["Al", 0.8025, 0.1258, 0.6766], ["Al", 0.7126, 0.3057, 0.6107], ["Si", 0.1541, 0.5883, 0.161], ["Si", 0.9363, 0.7544, 0.2114], ["O", 0.9028, 0.4683, 0.3114], ["Si", 0.7151, 0.2934, 0.3803], ["N", 0.8933, 0.8133, 0.3353], ["O", 0.7734, 0.0626, 0.8027], ["N", 0.446, 0.663, 0.8989], ["O", 0.0086, 0.4771, 0.9063], ["N", 0.7491, 0.3774, 0.4808], ["O", 0.4079, 0.4711, 0.3325], ["O", 0.578, 0.3228, 0.3501], ["O", 0.1518, 0.4493, 0.129], ["O", 0.2428, 0.6339, 0.0586], ["Si", 0.5171, 0.2167, 0.2678], ["O", 0.5618, 0.995, 0.7841], ["Si", 0.3239, 0.4534, 0.6297], ["Al", 0.0969, 0.1788, 0.9903], ["Si", 0.8914, 0.3728, 0.218], ["O", 0.0572, 0.2854, 0.6915], ["N", 0.6605, 0.1561, 0.611], ["O", 0.3344, 0.5758, 0.6994], ["O", 0.4018, 0.9121, 0.2946], ["Al", 0.9385, 0.9533, 0.2767], ["O", 0.8445, 0.273, 0.669], ["O", 0.1758, 0.3604, 0.3281], ["O", 0.0652, 0.0379, 0.2955], ["N", 0.5945, 0.9058, 0.1493], ["O", 0.9426, 0.8435, 0.9413], ["O", 0.288, 0.3443, 0.7441], ["Si", 0.7448, 0.4507, 0.816], ["O", 0.4621, 0.4291, 0.8206], ["N", 0.4616, 0.4182, 0.5874], ["N", 0.472, 0.5536, 0.0782], ["Si", 0.049, 0.1649, 0.6132], ["Al", 0.1841, 0.2335, 0.7596], ["O", 0.8051, 0.3602, 0.8992], ["O", 0.0791, 0.1999, 0.4804], ["Al", 0.4466, 0.4466, 0.1854], ["O", 0.1335, 0.8862, 0.887], ["O", 0.864, 0.6319, 0.9366], ["N", 0.8199, 0.7278, 0.1293], ["N", 0.271, 0.026, 0.4516], ["Si", 0.743, 0.1383, 0.2513], ["Al", 0.1122, 0.3531, 0.4731], ["Al", 0.0616, 0.9178, 0.0285], ["O", 0.434, 0.0604, 0.0749], ["Si", 0.5389, 0.4551, 0.7032], ["Al", 0.3548, 0.2041, 0.0934], ["Al", 0.5125, 0.4385, 0.4378], ["Al", 0.9387, 0.3876, 0.6671], ["N", 0.8798, 0.4386, 0.0929], ["N", 0.2338, 0.4395, 0.5225], ["N", 0.4713, 0.1237, 0.3672], ["Si", 0.3931, 0.3136, 0.8466], ["Al", 0.4363, 0.9083, 0.776], ["O", 0.0081, 0.8778, 0.7132], ["N", 0.1884, 0.1368, 0.8754], ["Si", 0.4815, 0.832, 0.215], ["N", 0.7885, 0.2778, 0.2576], ["N", 0.47, 0.7881, 0.6893], ["O", 0.5459, 0.9424, 0.5245], ["O", 0.0446, 0.0635, 0.0675], ["O", 0.3133, 0.9717, 0.7139], ["Al", 0.1562, 0.0599, 0.1751], ["Si", 0.9579, 0.9341, 0.6001], ["O", 0.8504, 0.6234, 0.4916], ["O", 0.358, 0.9262, 0.9048], ["O", 0.1817, 0.1313, 0.6466], ["Si", 0.1324, 0.334, 0.1994], ["O", 0.7202, 0.86, 0.8877], ["O", 0.555, 0.5917, 0.7049], ["Si", 0.0261, 0.8188, 0.83], ["Si", 0.5762, 0.0371, 0.0974], ["Si", 0.5303, 0.811, 0.5563], ["O", 0.6027, 0.5512, 0.412], ["N", 0.5644, 0.7261, 0.2681], ["O", 0.2879, 0.0954, 0.2359], ["O", 0.0535, 0.9385, 0.5012], ["O", 0.9919, 0.2691, 0.9663], ["N", 0.6191, 0.1443, 0.1838]]}, "run_times": ["r²SCAN and HSE06 on the channel's crystal in our DFT code (8 atoms): 8 s on 16 vCPUs (Intel Xeon).", "melt, quench and vibrations of the glass with PET-MAD, 6 runs (126 atoms): 1,967 to 2,327 s each on 4 vCPUs (Intel Xeon).", "r²SCAN relaxation of the glass in our DFT code, 6 runs (126 atoms): 115 to 253 s each on 16 vCPUs (AMD EPYC, Intel Xeon).", "levels of the glass in our DFT code, once with HSE06 and twice with dielectric-dependent PBE0, 6 runs (126 atoms): 173 to 290 s each on 16 vCPUs (AMD EPYC, Intel Xeon).", "melt and quench of the insulator on the channel with PET-MAD, 10 runs (299 atoms): 778 to 2,802 s each on 16 vCPUs (AMD EPYC, Intel Xeon).", "r²SCAN relaxation of the stack in our DFT code, 10 runs (395 atoms): 157 to 637 s each on 16 vCPUs (AMD EPYC, Intel Xeon)."]}